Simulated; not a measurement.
{"material": "amorphous La₅₉Hf₃₁Zr₅Te₅ oxide", "nominal_atomic_percent": {"Hf": 11.46, "La": 21.81, "O": 63.03, "Te": 1.85, "Zr": 1.85}, "how_its_cells_were_made": "The learned potential PET-MAD-S 1.6 cooled 6 melts of about 100 atoms (starting temperature 4400 to 4500 K) at 97 to 290 K/ps, with its pressure corrected to DFT's, to 45% of their starting temperature, and then to 300 K in a few ps. VASP, in r²SCAN+rVV10 without spin, then relaxed each glass's atoms and volume at 0 K. Springs kept the hot anions from pairing. So fast a quench leaves more disorder than a real glass has, and the composition may really crystallise or unmix.", "cell": "Number 3 of 6. One cell's values scatter about the glass's.", "atoms_in_the_cell": {"Hf": 11, "La": 22, "O": 63, "Te": 2, "Zr": 2}, "structure": {"method": "A learned potential's quench, last relaxed in r²SCAN+rVV10 by our DFT code.", "cubic_cell_side_angstrom": 11.655, "positions_angstrom": {"Hf": [[7.29, 0.13, 1.13], [2.22, 2.41, 9.71], [5.36, 7.65, 2.64], [3.55, 10.68, 4.78], [10.81, 1.87, 1.03], [4.25, 3.91, 6.85], [0.25, 7.65, 8.63], [2.76, 9.32, 1.89], [6.71, 10.15, 4.08], [8.61, 1.89, 9.68], [7.44, 3.15, 7.02]], "La": [[10.49, 4.64, 10.49], [2.19, 6.67, 0.1], [7.08, 11.13, 7.21], [8.53, 7.42, 8.77], [3.05, 5.35, 3.99], [1.32, 8.2, 5.35], [9.58, 10.43, 10.63], [6.2, 5.13, 10.24], [11.23, 2.24, 7.74], [5.44, 1.83, 4.21], [5.36, 7.35, 6.73], [10.74, 10.56, 6.87], [2.82, 10.77, 8.08], [10.7, 5.19, 6.21], [10.85, 5.82, 2.39], [9.09, 1.44, 4.25], [10.88, 9.8, 2.39], [5.48, 9.05, 10.62], [1.4, 1.7, 4.65], [7.49, 5.19, 4.29], [5.4, 1.04, 10.26], [8.93, 8.21, 5.3]], "O": [[1.22, 0.94, 8.72], [3.35, 7.35, 2.47], [9.58, 0.41, 8.53], [11.14, 7.52, 6.65], [10.59, 6.04, 8.63], [11.2, 11.46, 0.58], [0.51, 3.44, 5.98], [2.31, 11.63, 6.07], [0.92, 6.11, 4.22], [7.8, 0.37, 10.73], [10.63, 8.65, 9.68], [5.34, 6.35, 4.13], [8.86, 1.55, 1.49], [11.03, 9.37, 4.68], [10.07, 3.79, 1.22], [0.82, 3.67, 9.33], [8.88, 3.67, 5.62], [5.95, 3.74, 5.68], [6.02, 7.22, 9.06], [1.22, 1.76, 11.63], [3.14, 0.48, 10.4], [8.14, 5.53, 1.89], [9.86, 7.81, 1.69], [7.93, 8.75, 10.81], [10.92, 0.88, 5.78], [1.02, 8.52, 1.45], [1.86, 7.08, 9.55], [3.98, 3.24, 10.93], [11.32, 1.67, 2.95], [8.76, 9.44, 7.55], [7.37, 3.11, 3.21], [3.6, 5.71, 6.43], [6.91, 1.7, 8.47], [9.1, 3.39, 8.31], [6.87, 0.25, 3.09], [5.71, 10.94, 0.25], [3.45, 3.23, 5.08], [2.03, 9.79, 3.76], [10.35, 2.16, 10.64], [7.26, 8.36, 3.15], [7.78, 3.42, 10.83], [8.74, 10.4, 1.29], [3.55, 2.63, 8.23], [1.02, 9.36, 7.7], [7.75, 6.54, 6.56], [7.39, 1.47, 5.91], [3.54, 9.1, 6.19], [5.92, 4.3, 8.12], [9.63, 6.15, 4.37], [3.44, 0.74, 3.73], [6.19, 1.98, 0.83], [2.26, 11.23, 1.33], [5.25, 10.72, 8.79], [8.52, 10.7, 4.85], [5.74, 4.52, 1.02], [6.6, 9.04, 5.79], [8.38, 6.12, 10.84], [5.44, 11.32, 5.31], [4.76, 9.55, 3.17], [0.17, 5.78, 0.29], [3.03, 4.61, 1.58], [3.47, 8.76, 0.08], [6.04, 7.37, 0.77]], "Te": [[1.45, 11.52, 11.34], [4.33, 3.26, 1.16]], "Zr": [[8.13, 7.39, 0.77], [7.86, 3.51, 1.29]]}}, "density": {"method": "The volume that VASP's r²SCAN+rVV10 gave after the learned potential's quench.", "known_error": "It was 4% from the measured density (root mean square) in 45 oxide glasses and dense films.", "g_per_cm3": 6.78}, "thermal_conductivity": {"method": "Calculated by the harmonic theory of Allen and Feldman, in r²SCAN+rVV10 without spin, by our plane-wave PAW DFT code. That relaxed the cell's atoms again at its volume, to 0.003 eV/Å, and found its force constants by perturbation theory, at 500 eV and Γ. They were interpolated to 4×4×4 wavevectors, with the long-ranged forces of the Born charges. A mode's diffusivity sums its couplings to the others by the heat flux, and we gave that sum's delta function a Gaussian's standard deviation of 0.88 meV, which is four spacings of the lower half of the modes. The modes have Bose–Einstein statistics, and the structure is frozen at every temperature. Anharmonicity, the long free paths of sound waves, any electrons' heat and a film's interfaces are left out.", "known_error": "It usually reads low, and it failed its check on films. For about 55 bulk oxide glasses at room temperature, it gave a median 0.8 of the measured value, and 0.65 to 1.1 for eight in ten. About a quarter of those were measured as diffusivities, which we multiplied by our own heat capacities. For 19 oxide and nitride films the median was 0.8 too, but that range was 0.5 to 1.6, and it predicted the changes between one laboratory's films no better than assuming none. In–Zn and In–Ga–Zn oxides read 0.45 to 0.75, and no oxide of Hf or Zr could be checked. Other temperatures are nearly unchecked, and the cold values can be much lower still, as Si₃N₄'s was at 100 K.", "cautions": ["Some of these results are doubtful; see the notes after them."], "at_300_k_w_per_m_k": 0.712, "along_x_y_and_z_at_300_k_w_per_m_k": [0.704, 0.722, 0.709], "by_temperature_w_per_m_k": {"100 K": 0.394, "150 K": 0.523, "200 K": 0.611, "250 K": 0.671, "300 K": 0.712, "400 K": 0.76, "500 K": 0.786, "600 K": 0.801}, "notes_on_the_results": {"cautions": ["In this cell, some interpolated modes away from Γ are imaginary, and are left out."]}}, "dielectric_response": {"method": "Perturbation theory in r²SCAN+rVV10 by our DFT code, on a shifted 2×2×2 mesh, with the ions' part from the harmonic modes at Γ. One soft mode can dominate that part in a cell.", "known_error": "These weren't themselves checked against measurements. In 356 oxide cells both constants were a median 2% above those of a method in VASP, whose static constant erred by about 25% against measured oxides. That one was 1.6 to 1.8 times too high for five of nine films with much La or Zr, and only 0.4 to 0.6 of the four highest measured constants, those of Nb₂O₅, SrTa₂O₆, LaLuO₃ and a bismuth borate.", "electronic_dielectric_constant": 4.17, "static_dielectric_constant": 23.4, "mean_born_charges_e": {"Hf": 4.69, "La": 4.13, "O": -2.53, "Te": 3.66, "Zr": 4.93}}, "notes_on_the_results": {"remarks": ["1 of the 6 melts showed Bragg peaks at first, and ended amorphous only when cooled again, faster."]}, "run_times": ["r²SCAN+rVV10 relaxation, perturbation theory with a field and Allen–Feldman sums in our DFT code (100 atoms): 1,543 s on 16 vCPUs (AMD EPYC)."]}